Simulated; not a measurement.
{"formula": "NbVO4", "space_group": "Cmm2", "property": "dielectric response", "method": {"name": "r²SCAN+U (U = 1 eV on V) finite displacements for the vibrations and the Born charges, by forces and Berry phases, and HSE06 perturbation theory for the electronic permittivity, at 0 K, in its magnetic order and averaged over that order's domains", "program": "dft", "known_error": "In our tests of this method on magnetic insulators in which HSE06 gave a value, most of them with a U, the electronic permittivity was typically 5% from the measured one (12 crystals, whose mean errors reached 10%), and the static one typically 7% (15, many measured at room temperature, whose mean errors reached 21%)."}, "notes": ["Perturbation theory here doesn't take r²SCAN with spin, so the electronic permittivity is HSE06's, on the same structure.", "The indices and the reflectance, at normal incidence, hold well below the gap and above the vibrations, and the polarisability is by Clausius and Mossotti's relation. A single permittivity is a mean over directions, and the single index and the reflectance follow from the mean electronic permittivity. The principal indices are listed lowest first, and the birefringence is their spread.", "Tensors have x along a and y in the plane of a and b, and a Born tensor is that of the atom at its site's listed position, with a row for each direction of the field. An element's sites are numbered in the structure's order.", "The listed frequencies are harmonic, at Γ and transverse, with each degenerate set given once. Stability away from Γ wasn't calculated.", "The static permittivity is for a cell that keeps its shape, so it leaves out any part from a piezoelectric strain.", "The remaining notes are on the crystal's structure and ground state.", "In our tests on oxides, the gap in r²SCAN with a U missed measured ones by 0.5 eV on average, and was about as often too wide as too narrow.", "r²SCAN+U can choose the wrong magnetic order, or give one to a crystal that really has none."], "caution": "Some of these results are doubtful; see the notes after them.", "values": {"static_permittivity": 37.1, "electronic_permittivity": 5.55, "ionic_permittivity": 31.6, "refractive_index": 2.36, "principal_refractive_indices": [2.141, 2.399, 2.514], "birefringence": 0.373, "reflectance_below_the_gap": 0.163, "electronic_polarisability_Å3_per_formula_unit": 9.62, "static_permittivity_tensor": [[35.2, 0, 0], [0, 16.5, 0], [0, 0, 59.7]], "electronic_permittivity_tensor": [[6.32, 0, 0], [0, 4.59, 0], [0, 0, 5.75]], "born_charges_e": [{"site": "Nb", "mean": 6.98, "tensor": [[8.27, 0, 0], [0, 4.77, 0], [0, 0, 7.91]]}, {"site": "V", "mean": 4.18, "tensor": [[4.12, 0, 0], [0, 4.26, 0], [0, 0, 4.14]]}, {"site": "O1", "mean": -2.81, "tensor": [[-4.92, 0, 0.28], [0, -1.03, 0], [0.34, 0, -2.46]]}, {"site": "O2", "mean": -2.77, "tensor": [[-1.27, 0, 0], [0, -3.48, -0.52], [0, -0.41, -3.56]]}], "infrared_active_frequencies_cm-1": [126, 260, 284, 299, 321, 359, 373, 381, 426, 495, 598, 605, 796], "permittivity_that_each_adds": [11.8, 7.16, 0.86, 5.83, 2.42, 0.0, 0.03, 0.31, 0.02, 2.16, 0.67, 0.3, 0.01], "other_optical_frequencies_cm-1": [143, 416], "highest_polar_longitudinal_frequency_cm-1": 822}, "structure": {"cell": {"a": 6.504, "b": 6.677, "c": 3.077}, "sites": [["Nb", "2a", 0, 0, 0], ["V", "2b", 0, 0.5, 0.4561], ["O", "4d", 0.3003, 0, 0.9463], ["O", "4e", 0, 0.1953, 0.4558]], "relaxed_in": "r²SCAN+U (U = 1 eV on V)", "starting_structure": "a calculated one from the Materials Project"}, "ground_state": {"method": "r²SCAN+U", "program": "dft", "energy_above_hull_meV_per_atom": 34, "magnetic_order": "antiferromagnetic"}, "notes_on_the_results": {"notes": ["Of the 31.6 that the ions add to the mean permittivity, 11.8 comes from the vibration at 126 cm⁻¹ (kinetic energy 52% Nb, 25% O and 24% V), 7.16 from that at 260 cm⁻¹ (71% O and 20% V) and 5.83 from that at 299 cm⁻¹ (60% O and 40% V). The polar vibrations' mean frequency, weighted by what each adds and taken over inverse squares, is 181 cm⁻¹.", "The lowest optical vibration's kinetic energy is 52% Nb, 25% O and 24% V, and the highest one's 100% O.", "Where the gap without exact exchange is narrow or closed, as it is here, HSE06's electronic permittivity can be far off.", "For comparison, the crystal was relaxed again and calculated wholly in PBEsol, with a U of 2.4 eV on V. Its volume there is 0.9% smaller. Its gap on the k-mesh is then 0.59 eV. That gives a mean electronic permittivity of 7.69 and a static one of 50.1, with the lowest vibration at 107 cm⁻¹. That relaxation, and any run in PBEsol with phonons or Berry phases, count in this record's times, but not in its values.", "The remaining notes are on the crystal's structure and ground state.", "The crystal lies 34 meV per atom above another structure of this formula, one from OQMD in space group C2/m."]}, "run_times": {"this_property": ["r²SCAN+U finite-difference Γ-point phonons with their ground state (12 atoms, 168 k-points, spin-polarised): 17 min on 16 vCPUs (AMD EPYC).", "r²SCAN+U single point with Berry-phase polarisation, 19 runs (12 atoms, 384 k-points, spin-polarised): 41 s to 2.5 min each on 16 vCPUs (AMD EPYC), summing to 34 min.", "HSE06 single point (12 atoms, 60 k-points, spin-polarised): 3.8 min on 16 vCPUs (AMD EPYC).", "HSE06 DFPT permittivity and Born charges with their ground state (12 atoms, 60 k-points, 144-point k-mesh for the field's response in a reduced basis, 384-point k-mesh for the sum of the electric susceptibility, 24-point k-mesh for the exact exchange in that response, spin-polarised): 52 min on 32 vCPUs (AMD EPYC).", "PBEsol+U single point, 5 runs (12 atoms, spin-polarised): from 10 s (36 k-points, light settings) to 41 s (288 k-points) on 4 vCPUs (AMD EPYC), summing to 95 s.", "PBEsol+U search for the lowest filling of the orbitals, 2 runs (12 atoms, 30 k-points, spin-polarised, light settings): 6 to 67 s each on 4 vCPUs (AMD EPYC).", "PBEsol+U relaxation, 2 runs (12 atoms, spin-polarised): 21 s (140 k-points, 7 steps) and 28 s (288 k-points, 2 steps) on 16 vCPUs (AMD EPYC).", "PBEsol+U single point with band energies, 2 runs (12 atoms, 288 k-points, spin-polarised): 16 s (bands at 21 k-points) and 29 s (bands at 223 k-points) on 16 vCPUs (AMD EPYC).", "PBEsol+U DFPT Γ-point phonons, permittivity and Born charges with their ground state (12 atoms, 160 k-points, 320-point k-mesh for the field's response in a reduced basis, 448-point k-mesh for the sum of the electric susceptibility, spin-polarised): 8.6 min on 16 vCPUs (AMD EPYC).", "Together these used 45 vCPU-hours."]}}